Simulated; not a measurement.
{"formula": "CsTlNpTe3", "space_group": "P2_1/m", "property": "magnetic ground state among collinear orders", "method": {"name": "r²SCAN+rVV10", "program": "dft", "known_error": "On compounds of Ce, Yb and the actinides in our tests, it told rightly whether a magnet has a net moment or is an antiferromagnet in 29 of 41, and gave moments to 30 of 43 that have no magnetic order."}, "notes": ["The moments are spins alone, and a site's is that within a sphere whose radius is about 0.4 of its atom's shortest bond.", "A label such as Te1 counts that element's sites, in the structure's order.", "The values with spin–orbit coupling rest on a further run, with no atom moved and the spins started along c. All the others leave it out. A small change in an actinide's spin doesn't show that the coupling matters little.", "A partly filled 5f shell has several states in r²SCAN, and a calculation can end in one that is up to 0.1 eV per atom above the lowest, with another gap and another ranking of the magnetic orders. In our tests, r²SCAN's volumes for metals with moments on uranium, plutonium or americium ran from 6% too small to 15% too large.", "The moments on neptunium are the spins alone, without the orbital moment, which opposes the spin and is usually as large or larger. The real moments on neptunium, and their order, may be quite different, and in many such metals they vanish.", "DFT can miss strong correlation in the 5f bands of neptunium, so the real states at the Fermi level may be quite different.", "r²SCAN+rVV10 can give a metal moments that are too large, or that the real one lacks, and can choose the wrong order."], "caution": "Some of these results are doubtful; see the notes after them.", "structure": {"cell": {"a": 10.443, "b": 4.419, "c": 10.671, "beta": 105.31}, "sites": [["Cs", "2e", 0.1826, 0.25, 0.2222], ["Tl", "2e", 0.1166, 0.25, 0.551], ["Np", "2e", 0.6511, 0.25, 0.159], ["Te", "2e", 0.1377, 0.25, 0.8423], ["Te", "2e", 0.5582, 0.25, 0.8558], ["Te", "2e", 0.6794, 0.25, 0.4532]], "relaxed_in": "r²SCAN+rVV10", "starting_structure": "a calculated one from the Alexandria database"}, "values": {"magnetic_order": "antiferromagnetic", "kind_of_order_is_decided_in_this_method": false, "net_moment_μB_per_formula_unit": 0.0, "site_moments_μB": {"Np": [3.6, -3.6], "Te1": [0.07, -0.07], "Te2": [0.14, -0.14], "Te3": [0.06, -0.06]}, "with_spin_orbit": {"sizes_of_spin_moments_μB": {"Np": 3.34}}, "without_it_on_the_same_k_points": {"sizes_of_spin_moments_μB": {"Np": 3.6}}, "list_of_orders": [{"order": "the ground state's order (spins opposed in none of the Np–Np pairs at 4.43 Å, none at 4.51 Å, none at 8.96 Å and all at 9.09 Å)", "energy_meV_per_magnetic_atom": -6.1}, {"order": "spins opposed in none of the Np–Np pairs at 4.43 Å, none at 4.51 Å, all at 8.96 Å and none at 9.09 Å", "energy_meV_per_magnetic_atom": -6.1}, {"order": "spins opposed in none of the Np–Np pairs at 4.43 Å, none at 4.51 Å, all at 8.96 Å and all at 9.09 Å", "energy_meV_per_magnetic_atom": -4.2}, {"order": "parallel spins", "energy_meV_per_magnetic_atom": 0}, {"order": "spins opposed in all of the Np–Np pairs at 4.43 Å, half at 4.51 Å, half at 8.96 Å and half at 9.09 Å", "energy_meV_per_magnetic_atom": 27}]}, "ground_state": {"method": "r²SCAN+rVV10", "program": "dft", "energy_above_hull_meV_per_atom": 43}, "notes_on_the_results": {"notes": ["By their coarse meshes of k-points, the list's energies can be several meV off.", "The magnetic order is undecided, since the lowest states are too close to rank with confidence. One of them has a net moment of 3.5 μB per formula unit, and the values are for another. Spins are parallel out to 8.94 Å, and opposed in all of the Np–Np pairs at 9.09 Å and in all at 9.11 Å. The spins form (100) layers 3.0 to 7.0 Å apart, two up and two down.", "This is the lowest state found from ten collinear starts. The list's distances and energies, per Np, are from rougher runs with fewer k-points, on the structure relaxed from parallel spins. With the two compared states relaxed and with the full k-points, this state lies 0.5 meV per Np below parallel spins. The list leaves out further states, from +16.3 up.", "Spin–orbit coupling takes the ground state's density of states at the Fermi level from 0.25 to 0.45 per eV per atom."]}}